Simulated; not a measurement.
{"formula": "Cd4TeSe2S", "space_group": "I-42m", "property": "point defect", "of": {"defect": "F on S's site"}, "method": {"name": "HSE06 supercell at one k-point, with the atoms held where r²SCAN+rVV10 left them after a search in PBEsol, and corrected for its size", "program": "VASP 6.6.1, with our DFT code for the band gap and the permittivities, and pydefect 0.10.1 for the correction"}, "notes": ["Charges from +1 to −1 were calculated, in a supercell of 48 atoms whose images lie 11.5 Å apart. There, at one mean-value k-point, away from Γ, VASP relaxed twelve defect structures with PBEsol, and then, with r²SCAN+rVV10, the best at each charge that the defect held. A relaxation stops, often at its first step in the second functional, once it is predicted to gain under 4 meV more in the first or 8 meV in the second, and that gain is counted. One that runs out of steps may have up to 50 meV left. The size correction (after Kumagai and Oba) uses a static permittivity of 10.0.", "Only the nearest neighbours are listed, so longer bonds may be left out.", "The remaining notes are on the crystal's structure and ground state.", "Without spin–orbit coupling, a narrow gap in r²SCAN+rVV10 of a compound of Sb, Te, Hg or Tl can be too wide as well as too narrow.", "With spin–orbit coupling a gap in r²SCAN+rVV10 is usually too narrow, so it needn't be nearer the real one than the gap without."], "caution": "Some of these results are doubtful; see the notes after them.", "values": {"host_band_gap_eV": 1.56, "stable_charges": [1, 0], "further_charges_may_be_stable": true, "transition_levels": [{"charges": "+1/0", "above_valence_band_eV": null, "below_conduction_band_eV": null}]}, "structure": {"cell": {"a": 6.148, "c": 12.239}, "sites": [["Cd", "8i", 0.2318, 0.2318, 0.6266], ["Te", "2a", 0, 0, 0], ["Se", "4d", 0, 0.5, 0.25], ["S", "2b", 0, 0, 0.5]], "relaxed_in": "r²SCAN+rVV10", "starting_structure": "a calculated one from the Alexandria database"}, "ground_state": {"method": "r²SCAN+rVV10", "program": "our DFT code", "energy_above_hull_meV_per_atom": 11, "magnetic_order": "none"}, "notes_on_the_results": {"notes": ["VASP then ran HSE06 on two of the defect's structures and on the perfect cell, with the atoms held. Those are the states that were stable in r²SCAN or might become so, and the hybrid hasn't tested any other charge. The valence-band top is the perfect cell's highest level, moved by r²SCAN's step from its k-point to the true top, and the gap of 1.6 eV is HSE06's by our DFT code. These values leave out spin–orbit coupling, which narrows the ground state's gap by 0.12 eV.", "As the Fermi level rises through the gap, the defect's charge goes from +1 to 0. (+1/0) isn't settled: at a charge of 0, the search for a trapped electron found only one that has at most a quarter of its orbital on any one atom, and whose depth this method can't give. It isn't known whether the defect can turn negative.", "Counting from the valence-band top, the study from r²SCAN+rVV10's energies, in the same gap, has (+1/−1) unsettled at 1.40 eV.", "At a charge of +1, it has 3 Cd at 2.33 to 2.40 Å, where S had 4 Cd at 2.54 Å (of which 1 Cd is now 3.67 Å away), and lies 0.5 Å off the site."], "on_the_method": {"known_error": "Twenty donors' levels were 0.13 eV from measured ones on average, but the eight deeper than 0.1 eV were 0.3 off and the worst 1.2."}}, "run_times": {"this_property": ["Our DFT code, r²SCAN single point, 2 runs (8 atoms): 5 s (36 k-points) and 15 s (200 k-points) on 4 vCPUs (AMD EPYC).", "Our DFT code, r²SCAN single point with band energies, 2 runs (8 atoms, 36 k-points): 4 s (bands at 3 k-points) and 19 s (bands at 49 k-points) on 4 vCPUs.", "Our DFT code, HSE06 single point (8 atoms, 75 k-points): 49 s on 16 vCPUs (AMD EPYC).", "Our DFT code, r²SCAN single point with band energies (8 atoms, 75 k-points, bands at 4 k-points): 10 s on 4 vCPUs (AMD EPYC).", "Our DFT code, r²SCAN DFPT Γ-point phonons, permittivity and Born charges with their ground state (8 atoms, 5×5×5 k-mesh, 7×7×7 k-mesh for the density and further k-points of its own for the field's response): 66 s on 16 vCPUs (AMD EPYC).", "pydefect, finite-size charge corrections, 15 runs: 2 s each on 4 vCPUs (AMD EPYC), summing to 30 s.", "Its runs, timed or not, include those on the perfect crystal, and the semilocal search for the defect's structures."]}}